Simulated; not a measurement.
{"material": "Pt(001) on Sc₂Si₂O₇(110) (thortveitite structure)", "family": "metal films on oxides and halides", "design": {"metal": "Pt(001)", "substrate": "Sc2Si2O7(110)"}, "interface": "Pt(001) on Sc₂Si₂O₇(110) (thortveitite structure)", "metal_structure": "fcc", "model": "A clean film on a clean face, at 0 K. It is strained to a common cell with at least six of its atoms to a layer, and never to a smaller one or a multiple of that, even where the two lattices match, so it usually meets the face at many different sites. The work of adhesion is the work to part them, or twice the metal's surface energy if that is less. The contact angle follows from it by the Young–Dupré equation.", "method": "r²SCAN+rVV10 with PAW at 450 eV, in the DFT code. The learned potential PET-MAD searched for the face's reconstruction and the film's placing, and DFT relaxed the lowest that it found, with the ceramic's lower half held and the film's outer layers rigid. There is no dipole correction. Each material's crystal and surface energy, and an insulator's band edges, were calculated once beforehand, and aren't among this design's timed runs.", "check_against_measurements": {"summary": "The work of adhesion was compared with published wetting, mostly read at second hand (Harding 1970, Ogino 1973, Li 1992, Gladkikh 2015, and others). Nearly all is of liquid drops, whose works were divided by 0.78, the median ratio of the liquids' measured tensions to the calculated surface energies. On 46 pairs, changes were 0.73 J/m² off, against 0.84 for predicting none, but changes of substrate alone were no better than predicting none, and Fe, Co and Ni on silica came out about 1 J/m² too low. So the least change is supported only for a change of metal. A single contact angle, fitted to all pairs, does better, at 0.60. Pairs that reacted in the laboratory were left out, though some are allowed here, such as Ti on MgO. The angle was not scored, and the height and the barrier are unchecked. Three pairs that were found later, on Y₂O₃ and BaTiO₃, were missed by 0.4 to 0.6 J/m², and leave those figures nearly as they are. Only 16 of the listed crystals were compared, so the rest are unchecked, as are films of Sb, Bi and compounds.", "properties": {"work of adhesion": {"bar": "missed, with an error in a change of 0.73 J/m² where at most 0.45 was allowed, and 73% of signs right where 80% were needed", "least_change_taken_as_resolved": "0.8 J/m²"}}, "failed": {"a work of adhesion's change between two substrates": "an error in a change of 0.68 J/m², against a bar of 0.45 and 0.60 for predicting no change"}}, "work_of_adhesion_J_per_m2": 0.99, "work_to_part_J_per_m2": 0.99, "work_to_part_before_sides_relax_J_per_m2": 1.45, "work_to_part_by_PET_MAD_J_per_m2": 0.51, "given_back_as_sides_relax_J_per_m2": {"film": 0.18, "ceramic": 0.28}, "contact_angle_degrees": 127, "metal_surface_energy_J_per_m2": 2.5, "ceramic_surface_energy_mean_of_both_faces_J_per_m2": 1.24, "first_layer_above_highest_ceramic_atom_angstrom": 2.0, "first_layer_to_nearest_ceramic_atom": {"Pt–O": {"least_angstrom": 2.14, "mean_angstrom": 2.53, "film_atoms": 10, "film_atoms_near_the_least": 6, "near_means_within_angstrom": 0.35}, "Pt–Sc": {"least_angstrom": 2.76, "mean_angstrom": 3.16, "film_atoms": 10, "film_atoms_near_the_least": 5, "near_means_within_angstrom": 0.35}, "Pt–Si": {"least_angstrom": 3.17, "mean_angstrom": 3.55, "film_atoms": 10, "film_atoms_near_the_least": 6, "near_means_within_angstrom": 0.35}}, "in_the_top_angstrom_of_a_cell_of_the_bare_face": "2 O, 1 Sc and 1 Si", "area_angstrom2": 74.3, "film_principal_strains": [0.0168, -0.0521], "angle_as_laid_between_film_shortest_in_plane_bond_and_face_shortest_repeat_degrees": 11.0, "k_mesh": [5, 2, 1], "electron_barrier_with_HSE06_edges_eV": 2.61, "ceramic_HSE06_gap_on_its_mesh_eV": 6.42, "barrier_range_over_the_middle_atoms_eV": 0.37, "barrier_definition": "The bulk's HSE06 conduction edge, lined up on the electrostatic potential at the slab's middle atoms, less the slab's r²SCAN+rVV10 Fermi level. The range is the span of those atoms' line-ups. That span is between single sites of a thin, relaxed slab, and isn't the mean's error. In 173 test designs the innermost atoms alone moved the mean by at most about 0.25 eV.", "bulk_HSE06_and_r2SCAN_edges_seconds_on_16_CPUs": 15, "crystals": ["Sc₂Si₂O₇ is indexed in C2/m, with a = 6.503 Å, b = 8.477 Å, c = 4.677 Å, β = 102.8°, as DFT relaxed it. It started from the Crystallography Open Database's entry 1528085, which PET-MAD relaxed first."], "structure_relaxed_by_PET_MAD": {"cell_angstrom": [[-0.718, 5.293, 0.0], [-14.03, 0.0, 0.0], [0.0, 0.0, 28.321]], "elements": ["O", "O", "O", "O", "O", "O", "Sc", "Sc", "Sc", "Si", "Si", "Si", "O", "O", "O", "O", "O", "O", "O", "O", "O", "Si", "Si", "Si", "Sc", "Sc", "Sc", "O", "O", "O", "O", "O", "O", "O", "O", "O", "O", "O", "O", "Sc", "Sc", "Sc", "Si", "Si", "Si", "O", "O", "O", "O", "O", "O", "O", "O", "O", "Si", "Si", "Si", "Sc", "Sc", "Sc", "O", "O", "O", "O", "O", "O", "Pt", "Pt", "Pt", "Pt", "Pt", "Pt", "Pt", "Pt", "Pt", "Pt", "Pt", "Pt", "Pt", "Pt", "Pt", "Pt", "Pt", "Pt", "Pt", "Pt", "Pt", "Pt", "Pt", "Pt", "Pt", "Pt", "Pt", "Pt", "Pt", "Pt", "Pt", "Pt", "Pt", "Pt", "Pt", "Pt", "Pt", "Pt", "Pt", "Pt"], "positions_angstrom": [[-7.572, 2.841, 5.71], [-2.895, 2.841, 5.71], [-12.248, 2.841, 5.71], [-4.588, 0.569, 5.5], [-13.941, 0.569, 5.5], [-9.265, 0.569, 5.5], [-6.718, 4.608, 6.15], [-2.041, 4.608, 6.15], [-11.395, 4.608, 6.15], [-8.347, 1.584, 6.372], [-3.671, 1.584, 6.372], [-13.024, 1.584, 6.372], [-7.261, 0.571, 7.137], [-2.584, 0.571, 7.137], [-11.938, 0.571, 7.137], [-9.28, 2.179, 7.575], [-4.604, 2.179, 7.575], [-13.957, 2.179, 7.575], [-6.113, 4.307, 8.031], [-1.436, 4.307, 8.031], [-10.79, 4.307, 8.031], [-5.221, 3.122, 8.72], [-0.545, 3.122, 8.72], [-9.898, 3.122, 8.72], [-6.827, 0.227, 9.165], [-2.15, 0.227, 9.165], [-11.504, 0.227, 9.165], [-8.7, 3.803, 9.593], [-4.024, 3.803, 9.593], [-13.377, 3.803, 9.593], [-6.17, 2.132, 9.595], [-1.494, 2.132, 9.595], [-10.847, 2.132, 9.595], [-8.214, 0.986, 10.501], [-3.528, 0.986, 10.682], [-12.907, 0.968, 10.609], [-6.439, 4.657, 10.787], [-1.736, 4.602, 10.717], [-11.131, 4.668, 10.78], [-7.587, 2.909, 11.083], [-2.887, 2.92, 11.117], [-12.256, 2.892, 11.07], [-9.831, 5.344, 11.481], [-5.172, 5.29, 11.593], [-14.529, 5.27, 11.54], [-8.968, 4.218, 12.267], [-4.267, 4.137, 12.312], [-13.621, 4.162, 12.328], [-5.054, 0.954, 12.764], [-0.516, 0.93, 12.61], [-9.608, 1.219, 12.497], [-7.081, 2.64, 13.096], [-2.286, 2.735, 13.187], [-11.886, 2.379, 13.042], [-6.043, 1.623, 13.852], [-1.296, 1.603, 13.841], [-10.635, 1.562, 13.688], [-8.33, 3.869, 14.207], [-3.582, 3.875, 14.291], [-12.896, 3.752, 14.25], [-9.913, 2.671, 14.62], [-5.1, 2.601, 14.75], [-0.175, 2.296, 14.77], [-6.887, 0.432, 14.563], [-2.187, 0.485, 14.601], [-11.033, 0.154, 14.385], [-2.441, 1.06, 16.716], [-2.53, 3.724, 16.866], [-5.371, 3.271, 16.766], [-8.045, 2.999, 16.83], [-10.795, 2.897, 16.591], [-13.34, 1.695, 16.732], [-5.051, 0.593, 16.948], [-7.849, 0.381, 16.611], [-11.397, 5.526, 16.547], [-13.897, 4.339, 16.85], [-0.71, 0.063, 18.824], [-0.962, 2.693, 18.82], [-3.71, 2.107, 18.815], [-6.585, 1.636, 18.869], [-9.311, 1.156, 18.68], [-12.018, 0.637, 18.817], [-4.141, 4.747, 18.849], [-6.857, 4.287, 18.835], [-9.595, 3.848, 18.856], [-12.242, 3.28, 18.771], [-2.225, 1.076, 20.858], [-2.584, 3.723, 20.858], [-5.318, 3.193, 20.858], [-8.052, 2.664, 20.858], [-10.786, 2.135, 20.858], [-13.52, 1.605, 20.858], [-4.959, 0.546, 20.858], [-7.693, 0.017, 20.858], [-11.145, 4.781, 20.858], [-13.879, 4.252, 20.858], [-0.678, 0.017, 22.821], [-1.037, 2.664, 22.821], [-3.771, 2.134, 22.821], [-6.505, 1.605, 22.821], [-9.239, 1.076, 22.821], [-11.974, 0.546, 22.821], [-4.13, 4.781, 22.821], [-6.864, 4.252, 22.821], [-9.598, 3.722, 22.821], [-12.333, 3.193, 22.821]]}, "structure_relaxed_by_DFT": {"cell_angstrom": [[-0.718, 5.293, 0.0], [-14.03, 0.0, 0.0], [0.0, 0.0, 28.321]], "elements": ["O", "O", "O", "O", "O", "O", "Sc", "Sc", "Sc", "Si", "Si", "Si", "O", "O", "O", "O", "O", "O", "O", "O", "O", "Si", "Si", "Si", "Sc", "Sc", "Sc", "O", "O", "O", "O", "O", "O", "O", "O", "O", "O", "O", "O", "Sc", "Sc", "Sc", "Si", "Si", "Si", "O", "O", "O", "O", "O", "O", "O", "O", "O", "Si", "Si", "Si", "Sc", "Sc", "Sc", "O", "O", "O", "O", "O", "O", "Pt", "Pt", "Pt", "Pt", "Pt", "Pt", "Pt", "Pt", "Pt", "Pt", "Pt", "Pt", "Pt", "Pt", "Pt", "Pt", "Pt", "Pt", "Pt", "Pt", "Pt", "Pt", "Pt", "Pt", "Pt", "Pt", "Pt", "Pt", "Pt", "Pt", "Pt", "Pt", "Pt", "Pt", "Pt", "Pt", "Pt", "Pt", "Pt", "Pt"], "positions_angstrom": [[-7.572, 2.841, 5.71], [-2.895, 2.841, 5.71], [-12.248, 2.841, 5.71], [-4.588, 0.569, 5.5], [-13.941, 0.569, 5.5], [-9.265, 0.569, 5.5], [-6.718, 4.608, 6.15], [-2.041, 4.608, 6.15], [-11.395, 4.608, 6.15], [-8.347, 1.584, 6.372], [-3.671, 1.584, 6.372], [-13.024, 1.584, 6.372], [-7.261, 0.571, 7.137], [-2.584, 0.571, 7.137], [-11.938, 0.571, 7.137], [-9.28, 2.179, 7.575], [-4.604, 2.179, 7.575], [-13.957, 2.179, 7.575], [-6.113, 4.307, 8.031], [-1.436, 4.307, 8.031], [-10.79, 4.307, 8.031], [-5.221, 3.122, 8.72], [-0.545, 3.122, 8.72], [-9.898, 3.122, 8.72], [-6.827, 0.227, 9.165], [-2.15, 0.227, 9.165], [-11.504, 0.227, 9.165], [-8.7, 3.803, 9.593], [-4.024, 3.803, 9.593], [-13.377, 3.803, 9.593], [-6.17, 2.132, 9.595], [-1.494, 2.132, 9.595], [-10.847, 2.132, 9.595], [-8.212, 0.984, 10.485], [-3.525, 0.981, 10.636], [-12.909, 0.966, 10.58], [-6.443, 4.652, 10.77], [-1.734, 4.591, 10.693], [-11.13, 4.666, 10.77], [-7.592, 2.906, 11.086], [-2.888, 2.915, 11.115], [-12.261, 2.89, 11.064], [-9.83, 5.344, 11.472], [-5.171, 5.295, 11.56], [-14.539, 5.276, 11.519], [-8.963, 4.224, 12.261], [-4.274, 4.148, 12.29], [-13.628, 4.182, 12.322], [-5.038, 1.016, 12.689], [-0.56, 0.97, 12.531], [-9.604, 1.244, 12.467], [-7.1, 2.628, 13.097], [-2.273, 2.784, 13.162], [-11.912, 2.361, 13.016], [-6.025, 1.623, 13.812], [-1.303, 1.622, 13.793], [-10.648, 1.561, 13.65], [-8.338, 3.861, 14.211], [-3.576, 3.908, 14.27], [-12.901, 3.755, 14.238], [-9.958, 2.688, 14.585], [-5.076, 2.601, 14.702], [-0.15, 2.256, 14.715], [-6.81, 0.397, 14.525], [-2.226, 0.529, 14.543], [-11.02, 0.149, 14.342], [-2.413, 1.064, 16.706], [-2.562, 3.732, 16.831], [-5.386, 3.272, 16.708], [-8.048, 2.927, 16.818], [-10.817, 2.885, 16.552], [-13.345, 1.707, 16.688], [-5.022, 0.594, 16.937], [-7.836, 0.307, 16.598], [-11.392, 5.512, 16.524], [-13.921, 4.356, 16.803], [-0.709, 0.088, 18.772], [-0.984, 2.699, 18.753], [-3.742, 2.16, 18.781], [-6.576, 1.652, 18.816], [-9.309, 1.151, 18.659], [-12.013, 0.64, 18.778], [-4.139, 4.791, 18.814], [-6.864, 4.301, 18.775], [-9.607, 3.847, 18.813], [-12.264, 3.29, 18.723], [-2.236, 1.112, 20.781], [-2.595, 3.759, 20.781], [-5.33, 3.229, 20.781], [-8.064, 2.7, 20.781], [-10.798, 2.171, 20.781], [-13.532, 1.641, 20.781], [-4.97, 0.583, 20.781], [-7.705, 0.053, 20.781], [-11.157, 4.817, 20.781], [-13.891, 4.288, 20.781], [-0.69, 0.053, 22.744], [-1.049, 2.7, 22.744], [-3.783, 2.171, 22.744], [-6.517, 1.641, 22.744], [-9.251, 1.112, 22.744], [-11.985, 0.583, 22.744], [-4.142, 4.817, 22.744], [-6.876, 4.288, 22.744], [-9.61, 3.759, 22.744], [-12.344, 3.229, 22.744]]}, "run_times": ["search of a film's placings with PET-MAD (106 atoms): 77 s on 16 vCPUs (AMD EPYC).", "r²SCAN+rVV10 relaxation of a slab, 5 runs (40 to 106 atoms): 56 to 296 s each on 16 vCPUs (AMD EPYC).", "r²SCAN+rVV10 levels of a slab (106 atoms): 74 s on 16 vCPUs (AMD EPYC)."]}